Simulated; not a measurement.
{"formula": "WMo2Cl12", "space_group": "P-31m", "property": "effective masses", "method": {"name": "r²SCAN+U+rVV10 without spin–orbit coupling or phonons, as the bare bands' conductivity masses, averaged over each edge's carriers at 300 K", "program": "The DFT code and BoltzTraP2 26.3.1"}, "notes": ["A carrier's mass is the harmonic mean over directions.", "The distance to the next band is the least at one k-point, among the states within 0.1 eV of the edge.", "Spin–orbit coupling on its heavy atoms can change the masses markedly.", "The moments are held in their order, which a real crystal may have lost at 300 K. Another order, even of nearly the same energy, can halve or double a heavy mass.", "Values are capped at 50 mₑ. A heavier mass is only rough, and the interpolation's noise can make it far too light.", "These masses can depend strongly on the U, and with the same U two codes differed by a quarter in one of our tests. Real carriers in such a crystal may hop as small polarons, which are left out.", "The remaining notes are on the crystal's structure and ground state.", "r²SCAN+U+rVV10 can choose the wrong magnetic order, or give one to a crystal that really has none."], "caution": "Some of these results are doubtful; see the notes after them.", "values": {"electron_mass_mₑ": 2.2, "electron_masses_by_direction_mₑ": {"in the ab plane": 1.5, "along c": "over 50"}, "electron_density_of_states_mass_mₑ": 5.8, "effective_density_of_conduction_states_at_300_K_per_cm3": 3.5e+20, "conduction_bottom_at": "M", "distance_to_the_next_conduction_band_of_its_spin_eV": 0.22, "hole_mass_mₑ": 7.8, "hole_masses_by_direction_mₑ": {"in the ab plane": 6.6, "along c": 12}, "hole_density_of_states_mass_mₑ": 13, "effective_density_of_valence_states_at_300_K_per_cm3": 1.2e+21, "valence_top_at": "M", "distance_to_the_next_valence_band_of_its_spin_eV": 0.02}, "structure": {"cell": {"a": 6.156, "c": 11.384}, "sites": [["W", "1a", 0, 0, 0], ["Mo", "2d", "1/3", "2/3", 0.5], ["Cl", "6k", 0.3048, 0, 0.1162], ["Cl", "6k", 0.343, 0, 0.6247]], "relaxed_in": "r²SCAN+U+rVV10 (U = 3 eV on W and 2.7 eV on Mo)", "starting_structure": "a calculated one, made by putting other elements into a structure from the Materials Project or the Crystallography Open Database and relaxing it with the learned potential PET-OMat"}, "ground_state": {"method": "r²SCAN+U+rVV10", "program": "dft", "energy_above_hull_meV_per_atom": 0, "magnetic_order": "antiferromagnetic"}, "notes_on_the_results": {"notes": ["Electrons, whose edge lies at M: 1.46 mₑ in the ab plane and 230 along c, with a harmonic mean of 2.19. Their density-of-states mass, with all bands and valleys, is 5.78 mₑ. At the edge's own wavevector, the next band of its spin lies 0.39 eV higher. Among the states within 0.1 eV of the edge, that vertical distance falls to about 0.22 eV.", "The remaining notes are on the crystal's structure and ground state.", "A U works against bonds between atoms of Mo or W, and favours moments in their place. In this crystal, atoms of Mo or W have moments, and their polyhedra share edges or faces. Not all such neighbours really bond. But if these do, their moments, their couplings and the gap may be false, and a form with shorter bonds may be more stable.", "The gap in r²SCAN+U+rVV10 may be too narrow, but a U on Mo or W can also open a gap in a crystal that is really a metal."], "on_the_method": {"known_error": "We have no test on magnets or on bands as narrow as its holes', whose masses depend strongly on the functional and the U, and whose real carriers often hop as small polarons."}}, "run_times": {"this_property": ["r²SCAN+U+rVV10 single point with band energies, 5 runs (15 atoms, 144 k-points, spin-polarised): from 32 s (bands at 28 k-points) to 1.7 min (bands at 320 k-points) on 16 vCPUs (Intel Xeon), summing to 4.8 min.", "BoltzTraP2, band interpolation and Boltzmann transport (15 atoms, 14 bands, 214 irreducible k-points): 6 s on 4 vCPUs (Intel Xeon).", "Together these used 77 vCPU-minutes."]}}